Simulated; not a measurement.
{"formula": "LaYS2", "space_group": "R-3m", "property": "optical response and colour of a metal", "method": {"name": "r²SCAN", "program": "dft", "known_error": "In our tests on 21 metals, its reflectance near 633 nm missed the measured one by 4 percentage points in the median, but by 19 to 28 in copper, TiN and AuAl₂, and in an earlier test by 38 in VN."}, "notes": ["The spectrum is that of independent particles, without local fields or spin–orbit coupling. The free electrons' damping isn't calculated, but taken as 0.1 eV. The transitions between bands are smeared by 0.1 eV, and their lifetimes, which would smooth peaks and dips, are left out.", "A reflectance is a flat surface's at normal incidence, and the colour is that of its mirror reflection in daylight. They and ε are means over polarisations. The film is free-standing and has that mean ε, and the sunlight is AM1.5G. The sphere is far smaller than the wavelength, and a value for a range is a mean over photon energy.", "r²SCAN misplaces the f levels of La, so the transitions from or to them are unreliable.", "The lowest plasmon is taken as the first energy at which ε₁ rises through zero with an ε₂ under 2, or under 5 if that zero is sharp. The strongest peak of energy loss can lie far higher."], "values": {"unscreened_plasma_energy_of_free_electrons_eV": 5.58, "least_unscreened_plasma_energy_over_polarisations_eV": 5.52, "polarisation_of_plasmon_and_onset": "none, as they are those of the mean ε", "lowest_plasmon_eV": 2.97, "interband_onset_eV": null, "width_of_clear_window_above_plasmon_eV": 0.0, "reflectance_percent": {"450 nm": 30, "550 nm": 45, "633 nm": 69, "650 nm": 73}, "permittivity_at_633_nm": {"ε1": -4.3, "ε2": 2.4}, "interband_ε2": {"0.5 eV": 34, "0.75 eV": 8.7, "1 eV": 3.7, "1.25 eV": 2.2, "1.5 eV": 1.7, "2 eV": 2.0, "3 eV": 1.6, "5 eV": 4.0}, "plasmonic_quality_−ε1/ε2_at_633_nm": 1.8, "colour_CIELAB": {"L*": 75, "a*": 11, "b*": 22, "C*": 25}, "sunlight_absorbed_by_an_opaque_piece_percent": 31, "daylight_through_a_10_nm_film_percent": 72, "width_of_hyperbolic_range_eV": 0.0, "absorption_of_a_small_sphere_in_water_um2_per_um3": {"400 to 700 nm": 58, "700 to 1350 nm": 5.1}, "mean_interband_ε2_from_800_to_2500_nm": 7.0}, "structure": {"cell": {"a": 3.994, "c": 20.166}, "sites": [["La", "3a", 0, 0, 0], ["Y", "3b", 0, 0, 0.5], ["S", "6c", 0, 0, 0.2428]], "relaxed_in": "r²SCAN", "starting_structure": "a calculated one from the Alexandria database"}, "ground_state": {"method": "r²SCAN", "program": "dft", "energy_above_hull_meV_per_atom": 0, "magnetic_order": "none"}, "notes_on_the_results": {"notes": ["The free electrons' plasma energy is 5.58 eV (5.5 across c and 5.7 along c). With the transitions between bands, the lowest plasmon lies at 2.97 eV, where the mean ε₁ rises through zero and ε₂, with the free electrons' part, is 1.7. By axis, the lowest plasmons are: 3.03 eV across c and 2.82 eV along c.", "Up to 8 eV, the mean ε₂ of the transitions between bands has local peaks of 2.9 at 2.4 eV and 8.0 at 6.4 eV. It is already over 1 at 0.3 eV, the lowest energy that is looked at, so no onset is given. But it falls under 1 higher up. Counting only energies below 5 eV, it stays there longest from 3.40 eV, and that stretch ends at 3.96 eV. It is over 1 at the plasmon, so no clear window, in which it would stay under 1, opens there.", "At 633 nm, depending on the polarisation, it reflects 66% across c and 75% along c, a contrast of 9 points.", "Between 0.5 and 5 eV, a small sphere of it in water absorbs with its most prominent peak at 2.05 eV, where its cross-section for each volume is 93 μm² per μm³ and ε is −3.5 + 1.7i. The sphere's plasmon needs ε₁ near −3.5 and a small ε₂.", "From 2.82 eV to 3.02 eV, ε₁ is negative for one polarisation and positive for another. But to count as hyperbolic it has to be larger in size than ε₂ in both, and no such range is 0.05 eV wide. Within that stretch it comes nearest at 2.94 eV, where ε is −0.35 + 1.8i across c and 0.34 + 1.8i along c."]}, "run_times": {"this_property": ["r²SCAN single point with independent-particle optics (4 atoms, 784 k-points, 44 empty bands): 6.5 min on 4 vCPUs (AMD EPYC)."]}}